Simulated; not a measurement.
{"material": "amorphous Ga₃₈Sn₃₃In₂₉ oxide", "nominal_atomic_percent": {"Ga": 14.26, "In": 10.88, "O": 62.48, "Sn": 12.38}, "how_its_cells_were_made": "The learned potential PET-MAD-S 1.6 cooled 6 melts of about 101 atoms (starting temperature 3300 to 3800 K) at 74 to 84 K/ps, with its pressure corrected to DFT's, to 45% of their starting temperature, and then to 300 K in a few ps. VASP, in r²SCAN+rVV10 without spin, then relaxed each glass's atoms and volume at 0 K. Springs kept the hot anions from pairing. So fast a quench leaves more disorder than a real glass has, and the composition may really crystallise or unmix.", "cell": "Number 4 of 6. One cell's values scatter about the glass's.", "atoms_in_the_cell": {"Ga": 15, "In": 11, "O": 63, "Sn": 12}, "structure": {"method": "A learned potential's quench, last relaxed in r²SCAN+rVV10 by our DFT code.", "cubic_cell_side_angstrom": 10.768, "positions_angstrom": {"Ga": [[6.4, 4.25, 7.52], [2.9, 8.57, 3.3], [8.7, 1.5, 2.97], [8.95, 9.51, 7.6], [8.9, 0.82, 5.84], [4.95, 7.18, 5.04], [0.51, 3.64, 2.48], [6.45, 9.74, 4.96], [3.27, 4.78, 3.84], [3.54, 4.17, 0.55], [1.33, 3.66, 9.57], [7.73, 8.18, 2.72], [6.14, 5.2, 2.48], [5.74, 0.06, 2.31], [7.29, 7.02, 0.01]], "In": [[10.23, 6.67, 8.53], [8.73, 3.94, 4.78], [0.03, 6.62, 3.86], [4.22, 9.73, 7.59], [9.3, 3.28, 8.1], [2.91, 1.25, 3.28], [3.92, 2.48, 7.31], [7.73, 6.71, 6.03], [0.22, 1.22, 0.45], [1.11, 9.0, 10.11], [9.5, 4.94, 0.33]], "O": [[3.08, 7.69, 4.93], [9.49, 0.26, 1.79], [7.76, 4.3, 1.17], [0.13, 3.31, 0.45], [2.78, 7.95, 0.31], [5.57, 6.16, 6.57], [4.16, 9.84, 9.68], [4.16, 0.87, 1.63], [2.28, 4.06, 7.93], [5.18, 0.54, 4.19], [0.31, 8.43, 5.08], [7.68, 10.03, 8.9], [0.36, 2.08, 8.8], [5.59, 3.09, 6.24], [5.17, 8.91, 5.97], [4.69, 5.97, 3.56], [1.87, 10.75, 0.19], [7.93, 10.01, 6.02], [6.24, 10.04, 0.66], [6.78, 7.72, 4.47], [6.82, 1.76, 2.24], [3.19, 7.54, 7.78], [10.25, 10.73, 6.95], [2.74, 2.71, 10.58], [2.09, 2.13, 6.05], [5.4, 1.77, 10.03], [4.81, 4.29, 8.49], [6.75, 4.21, 3.9], [0.52, 8.48, 8.16], [1.52, 7.53, 2.65], [2.3, 10.0, 6.71], [5.38, 0.72, 7.41], [9.96, 0.67, 4.31], [1.9, 10.16, 3.44], [8.01, 4.73, 6.81], [0.76, 6.15, 6.64], [9.56, 8.27, 3.06], [2.93, 1.07, 8.48], [8.26, 1.69, 7.33], [8.04, 1.41, 10.45], [5.24, 4.13, 1.13], [0.21, 7.13, 10.55], [8.32, 8.37, 0.78], [2.4, 5.23, 10.25], [5.61, 7.24, 10.15], [1.25, 1.97, 2.37], [9.05, 5.94, 4.59], [4.47, 8.94, 2.42], [3.96, 3.01, 3.78], [1.22, 4.59, 4.12], [10.51, 4.67, 9.05], [6.87, 6.75, 1.86], [7.17, 9.92, 3.22], [3.2, 4.91, 5.77], [7.24, 3.32, 9.01], [8.43, 6.09, 9.75], [8.78, 7.71, 7.45], [10.26, 3.28, 6.18], [10.17, 10.29, 10.11], [7.81, 1.9, 4.69], [10.76, 5.45, 1.94], [2.65, 4.87, 2.03], [9.56, 3.15, 3.02]], "Sn": [[10.68, 9.78, 3.6], [4.69, 8.61, 0.4], [1.64, 6.4, 0.98], [3.59, 0.89, 10.44], [1.65, 8.06, 6.5], [3.74, 5.68, 7.6], [1.22, 0.85, 7.39], [1.28, 4.17, 6.13], [6.87, 1.15, 8.65], [8.32, 10.21, 0.14], [6.71, 2.84, 0.41], [5.86, 2.47, 4.33]]}}, "density": {"method": "The volume that VASP's r²SCAN+rVV10 gave after the learned potential's quench.", "known_error": "It was 4% from the measured density (root mean square) in 45 oxide glasses and dense films.", "g_per_cm3": 6.31}, "thermal_conductivity": {"method": "Calculated by the harmonic theory of Allen and Feldman, in r²SCAN+rVV10 without spin, by our plane-wave PAW DFT code. That relaxed the cell's atoms again at its volume, to 0.003 eV/Å, and found its force constants by perturbation theory, at 500 eV and Γ. They were interpolated to 4×4×4 wavevectors, with the long-ranged forces of the Born charges. A mode's diffusivity sums its couplings to the others by the heat flux, and we gave that sum's delta function a Gaussian's standard deviation of 1 meV, which is four spacings of the lower half of the modes. The modes have Bose–Einstein statistics, and the structure is frozen at every temperature. Anharmonicity, the long free paths of sound waves, any electrons' heat and a film's interfaces are left out.", "known_error": "It usually reads low, and it failed its check on films. For about 55 bulk oxide glasses at room temperature, it gave a median 0.8 of the measured value, and 0.65 to 1.1 for eight in ten. About a quarter of those were measured as diffusivities, which we multiplied by our own heat capacities. For 19 oxide and nitride films the median was 0.8 too, but that range was 0.5 to 1.6, and it predicted the changes between one laboratory's films no better than assuming none. In–Zn and In–Ga–Zn oxides read 0.45 to 0.75, and no oxide of Hf or Zr could be checked. Other temperatures are nearly unchecked, and the cold values can be much lower still, as Si₃N₄'s was at 100 K.", "at_300_k_w_per_m_k": 0.812, "along_x_y_and_z_at_300_k_w_per_m_k": [0.843, 0.839, 0.752], "by_temperature_w_per_m_k": {"100 K": 0.44, "150 K": 0.587, "200 K": 0.689, "250 K": 0.761, "300 K": 0.812, "400 K": 0.875, "500 K": 0.909, "600 K": 0.93}}, "dielectric_response": {"method": "Perturbation theory in r²SCAN+rVV10 by our DFT code, on a shifted 2×2×2 mesh, with the ions' part from the harmonic modes at Γ. One soft mode can dominate that part in a cell.", "known_error": "These weren't themselves checked against measurements. In 356 oxide cells both constants were a median 2% above those of a method in VASP, whose static constant erred by about 25% against measured oxides. That one was 1.6 to 1.8 times too high for five of nine films with much La or Zr, and only 0.4 to 0.6 of the four highest measured constants, those of Nb₂O₅, SrTa₂O₆, LaLuO₃ and a bismuth borate.", "electronic_dielectric_constant": 4.13, "static_dielectric_constant": 16.1, "mean_born_charges_e": {"Ga": 3.09, "In": 3.31, "O": -2.07, "Sn": 4.0}}, "run_times": ["r²SCAN+rVV10 relaxation, perturbation theory with a field and Allen–Feldman sums in our DFT code (101 atoms): 798 s on 16 vCPUs (AMD EPYC)."]}